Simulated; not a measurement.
{"formula": "ScHf2Zn9", "space_group": "R-3m", "property": "orbital make-up of the electronic states", "method": {"name": "r²SCAN, with Löwdin's projections of the states", "program": "our DFT code", "known_error": "In our tests on 61 crystals, our DFT code and VASP agreed within 0.05 eV on a centre and 1 point on a share nine times in ten, but another choice of orbitals often changes a share by 10 to 60% of itself, and typically moves a centre by 0.1 eV, or by 0.3 for an early metal's d and 0.7 for a metal's p."}, "notes": ["Our DFT code projects the states on free atoms' orbitals, made orthogonal by Löwdin's method, and our own script averages over energy, so counts and shares are approximate.", "A shell's centre is the mean energy of the middle 80% of its filled states, over all its element's atoms, and its marks are the means around their 10% and 90% points. Its count includes its share of the bonds, so a formally empty shell has one too.", "In our tests against measurement (in arXiv:1505.05245 and arXiv:2007.11150), r²SCAN put the d states of Zn and Cd 1.6 to 3.2 eV too high.", "Energies are from the Fermi level, and states are counted down to −17 eV. A shell may have gaps between its marks, so its centre is a mean and needn't be a level. Weight in a distant band can pull a mark far out, and the centre too.", "Densities of states are of both spins, and are converged to about 5%, except beside narrow peaks and in dips. Those at the Fermi level are averaged over about 0.1 eV, so beside a steep edge they take in its tail.", "The rest of the states lies in shells that aren't named, such as most elements' outer s, or in no orbital, as between the atoms. Most metals' empty p shells aren't projected on, so their neighbours' counts and shares take in part of that weight.", "The d shell of Sc is wide enough to take in part of the neighbours' states, so its weight in the filled states and at the Fermi level can be too high.", "These states are calculated without spin–orbit coupling, which would split Hf 5d.", "The remaining notes are on the crystal's structure and ground state.", "r²SCAN can give a metal moments that are too large, or that the real one lacks, and can choose the wrong order."], "structure": {"cell": {"a": 5.163, "c": 24.655}, "sites": [["Sc", "3a", 0, 0, 0], ["Hf", "6c", 0, 0, 0.1437], ["Zn", "3b", 0, 0, 0.5], ["Zn", "6c", 0, 0, 0.3349], ["Zn", "18h", 0.1632, 0.8368, 0.2488]], "relaxed_in": "r²SCAN", "starting_structure": "a calculated one from the Alexandria database"}, "values": {"filled_shells": {"Sc 3d": {"electrons_per_atom": 2.2, "centre_eV": -1.53, "lower_mark_eV": -5.7, "upper_mark_eV": -0.2}, "Hf 5d": {"electrons_per_atom": 3.7, "centre_eV": -1.82, "lower_mark_eV": -6.0, "upper_mark_eV": -0.3}, "Zn 3d": {"electrons_per_atom": 10.0, "centre_eV": -7.61, "lower_mark_eV": -8.3, "upper_mark_eV": -7.0}}, "states_at_the_fermi_level_per_eV_per_atom": 0.47, "mean_states_per_eV_per_atom_in_ranges_from_the_fermi_level": {"−1.5 to 0 eV": 0.52, "−0.3 to 0 eV": 0.46, "0 to 0.3 eV": 0.47, "0 to 1.5 eV": 0.37}, "shares_at_the_fermi_level_percent": {"Hf 5d": 46, "Sc 3d": 20, "Zn 3d": 2, "the rest": 32}, "states_at_the_fermi_level_per_eV_per_atom_of_its_element": {"Sc 3d": 1.13, "Hf 5d": 1.31, "Zn 3d": 0.014}}, "ground_state": {"method": "r²SCAN", "program": "our DFT code", "energy_above_hull_meV_per_atom": 3, "magnetic_order": "ferromagnetic"}, "notes_on_the_results": {"notes": ["Within 1.5 eV of the Fermi level the density of states, per eV and atom and averaged over about 0.1 eV, is highest (0.61) at −0.55 eV. It stays above half of that from −2.33 to +0.72 eV, which reaches beyond those 1.5 eV. Within 1.5 eV of the Fermi level it is lowest (0.25) at +0.85 eV."]}, "run_times": {"this_property": ["Our DFT code, r²SCAN single point with density of states (12 atoms, 8×8×8 k-mesh, 15×15×15 k-mesh for the density of states, spin-polarised): 92 s on 16 vCPUs (AMD EPYC)."]}}